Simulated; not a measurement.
{"conductor": "NiAl (CsCl type)", "grain_boundary": "asymmetric 35.4° boundary (1 -4 1)/(-11 -4 5) (Σ27)", "guest": "Ni in place of Al", "series": ["Ni in place of Al at the asymmetric 35.4° boundary (1 -4 1)/(-11 -4 5) (Σ27) of NiAl (CsCl type)", "3.83 guests per nm² at the asymmetric 35.4° boundary (1 -4 1)/(-11 -4 5) (Σ27) of NiAl (CsCl type)"], "method_of_the_energies": "Plane-wave PAW DFT in our DFT code, at 0 K, without vibrations or spin–orbit coupling. The periodic cell has 278 atoms, and two boundaries about 16 Å apart, which an inversion makes alike. r²SCAN relaxed its atoms (to 0.015 eV/Å, on a coarser mesh, and without the program's test for saddles) and its third vector. The energies are single points on a mesh of 20 k-points in the whole zone, in a single layer along the normal, with a Gaussian smearing of 0.15 eV extrapolated to none, and with the search for lower electronic states on. Those in PBEsol and RPBE are on r²SCAN's structures, scaled evenly to each method's own bulk volume. The plane waves fade out smoothly around 480 eV in r²SCAN, 450 eV in PBEsol and 450 eV in RPBE. The segregation energy is the mean cost of moving a guest to the boundary from the perfect crystal, so a negative one favours the boundary. In the perfect crystal the guest is the same antisite, which needn't be the way in which the crystal takes up that excess. That cell is fixed, and has 144 sites and 84 k-points. Any of the host's formula units that are gained or lost count at the bulk's energy. The clean boundary has the same cutoffs and k-points.", "method_of_the_resistance": "Landauer transmission at zero bias between two semi-infinite perfect crystals, from plane-wave PAW DFT in our DFT code, in r²SCAN, PBEsol and LAK (the meta-GGA of Lebeda, Aschebrock and Kümmel), all on one structure. The junction's potential comes from a slab of 408 atoms, with about 15 Å or more of each crystal, k-points that span 38 Å or more, a Gaussian smearing of 0.1 eV and no search for lower electronic states. Each crystal's potential comes from a bulk run of its own. The plane waves fade out smoothly around 480 eV in r²SCAN, 360 eV in PBEsol and 570 eV in LAK. The conductance per area, G, is averaged over the electrons' energies at 300 K, with the atoms at rest, and is summed over 62 inequivalent k-points in r²SCAN, on a fixed mesh of 12×10. With G₁ and G₂ the perfect crystals' ballistic conductances, the specific resistance is 1/G − (1/G₁ + 1/G₂)/2, a formula that takes the arriving electrons' directions to be randomised. 1 fΩ m² is 10⁻¹⁵ Ω m². The junction is one boundary of the periodic cell, cut midway to the next on each side, and not relaxed again. The program's second, refined self-consistent run was left out.", "structure_found_by": "The clean boundary is the lowest that r²SCAN relaxed after a search on learned potentials. Each of its repeats was given 4 guests. 4 independent searches, and one more from their best, made 13,488 trials on the learned NEP89 and PET-MAD-XS, many with annealing, that varied the guests' places and the host's atoms. The learned PET-MAD ranked the best, and another learned potential annealed the lowest again. r²SCAN relaxed 15 candidates, and this is the lowest that ended soundly, as the relaxation's mesh ranked them. No larger repeat was tried, and the search kept the boundary to a layer about 10 Å thick. The host could rebuild, so the added resistance includes any change of the host's own form, and the segregation energy any gain that the clean boundary's search had missed. A guest here is one more Ni atom and one Al atom fewer, on no fixed site.", "tests": "For three lone O and C atoms at such boundaries in Ru and Cu, finer meshes at the boundary changed the segregation energy by at most 0.025 eV (2.5%). A finer sum over k-points, with 15 Å of each crystal in place of 11, changed the added resistance by at most 3% of itself. Thicker grains weren't tested with a guest. Without one, grains about 1.7 times as thick changed the resistance by 7% in MoSi2, by 4% in Cu and by under 2% in seven other conductors. On 15 ordered grain boundaries in 11 conductors, 25 Å of each crystal in the slab changed the resistance by at most 0.5%. As a second code, SIESTA with TBtrans repeated 21 of our smaller general boundaries and faults in PBEsol, on the same structures and by the same formula. Of those, 9 had guests, and all were drawn at random. Our DFT code's whole resistance differed from SIESTA's by a median 0.9%, and by at most 19%.", "lab_check": "We found no usable measurement of what a known amount of an impurity adds to a boundary's resistance. On elemental metals' clean boundaries this method missed its lab check, as in earlier studies, since real polycrystals resisted up to several times as much. These energies haven't been compared with measurements.", "geometry": {"chosen": "At random, from the boundaries with unlike planes on the two sides that fit a small periodic cell, are turned by over 15° and lie over 10° from a symmetric one, leaving out those near Σ3 to Σ11. It stands for a general boundary, but isn't a draw from a real film's.", "lower grain": {"plane": "(1 -4 1)", "along_x": "[-1 -1 -3]"}, "upper grain": {"plane": "(-11 -4 5)", "along_x": "[-1 -1 -3]"}, "disorientation_deg": 35.4, "that_smallest_equivalent_rotation's_axis_from_the_boundary's_normal_deg": 18, "sigma": 27, "largest_strain_of_either_grain_in_the_plane_percent": 0.0, "r²SCAN_lattice_constants_A": [2.864, 2.864, 2.864]}, "doubts": ["The added resistance includes any change of the host's own form, which wasn't told apart from the guests' effect."], "guests_per_nm2": 3.83, "Ni_atoms_beyond_the_formula's_per_nm2": 7.7, "segregation_energy_eV": {"r²SCAN": -0.61, "PBEsol": -0.6, "RPBE": -0.55}, "resistance": {"r²SCAN": {"specific_resistance_fOhm_m2": 0.839, "conductance_per_fOhm_m2": 0.5484, "perfect_crystal's_ballistic_conductance_per_fOhm_m2": {"lower grain": 1.0, "upper grain": 1.03}, "percent_of_channels_reflected": {"lower grain": 45.4, "upper grain": 46.7}, "percent_that_must_reflect_for_want_of_a_channel_at_the_same_wavevector_of_this_cell": {"lower grain": 4.0, "upper grain": 6.0}, "change_in_the_resistance_on_every_other_k_point_percent": 0.5}, "PBEsol": {"specific_resistance_fOhm_m2": 0.805, "conductance_per_fOhm_m2": 0.5599, "perfect_crystal's_ballistic_conductance_per_fOhm_m2": {"lower grain": 1.01, "upper grain": 1.03}, "percent_of_channels_reflected": {"lower grain": 44.4, "upper grain": 45.8}, "percent_that_must_reflect_for_want_of_a_channel_at_the_same_wavevector_of_this_cell": {"lower grain": 4.0, "upper grain": 6.0}, "change_in_the_resistance_on_every_other_k_point_percent": 0.8}, "LAK": {"specific_resistance_fOhm_m2": 0.901, "conductance_per_fOhm_m2": 0.5303, "perfect_crystal's_ballistic_conductance_per_fOhm_m2": {"lower grain": 1.0, "upper grain": 1.03}, "percent_of_channels_reflected": {"lower grain": 47.1, "upper grain": 48.4}, "percent_that_must_reflect_for_want_of_a_channel_at_the_same_wavevector_of_this_cell": {"lower grain": 3.0, "upper grain": 6.0}, "change_in_the_resistance_on_every_other_k_point_percent": 0.1}}, "its_range_across_methods_as_percent_of_their_mean": 11.3, "resistivity_that_one_such_boundary_across_a_line_every_10_nm_would_add_uOhm_cm": {"r²SCAN": 8.39, "PBEsol": 8.05, "LAK": 9.01}, "the_clean_boundary": {"r²SCAN_energy_J_m2": 1.37, "specific_resistance_fOhm_m2": {"r²SCAN": 0.696, "PBEsol": 0.668, "LAK": 0.742}}, "added_resistance": {"fOhm_m2": {"r²SCAN": 0.143, "PBEsol": 0.137, "LAK": 0.158}, "as_percent_of_the_clean": {"r²SCAN": 20.5, "PBEsol": 20.5, "LAK": 21.3}, "agreement": "Every method has the resistance rise.", "fOhm_m2_on_every_other_k_point": {"r²SCAN": 0.151, "PBEsol": 0.144, "LAK": 0.166}}, "the_boundary": {"about": "In r²SCAN, against the perfect crystal with as many atoms, so that the excess volume and the changes in pairs include the change of composition. An atom is disturbed if its dozen or so nearest neighbours lie, as a root mean square, over 0.25 Å from their places on either side, where one of the wrong element counts as missing. A guest's neighbours reach to 1.25 times its shortest bond to another element, allowing for the atoms' sizes.", "the_guest_in_the_bulk": {"sort": "in an atom's place", "neighbours_A": [["Ni", 2.5], ["Ni", 2.5], ["Ni", 2.5], ["Ni", 2.5], ["Ni", 2.5], ["Ni", 2.5], ["Ni", 2.5], ["Ni", 2.5], ["Al", 2.8], ["Al", 2.8], ["Al", 2.8], ["Al", 2.8], ["Al", 2.8], ["Al", 2.8]], "Voronoi_volume_A3": 11.7, "Bader_charge_e": -0.22}, "with_the_guests": {"repeat's_area_A2": 104.4, "excess_volume_A3_per_A2": 0.21, "disturbed_atoms_per_nm2": 59.4, "thickness_of_their_layer_A": 9.6, "change_in_pairs_within_2.67_A_per_nm2": {"Al–Al": 0.0, "Al–Ni": -45.0, "Ni–Ni": 37.4}, "shortest_distances_A": {"Al–Al": {"here": 2.7, "in_the_bulk": 2.86}, "Al–Ni": {"here": 2.29, "in_the_bulk": 2.48}, "Ni–Ni": {"here": 2.27, "in_the_bulk": 2.86}}, "roomiest_hole's_distance_to_its_atoms_A": {"here": 2.02, "in_the_bulk": 1.6}}, "clean": {"repeat's_area_A2": 104.4, "excess_volume_A3_per_A2": 0.37, "disturbed_atoms_per_nm2": 46.9, "thickness_of_their_layer_A": 7.2, "change_in_pairs_within_2.67_A_per_nm2": {"Al–Al": 3.8, "Al–Ni": -33.5, "Ni–Ni": 11.5}, "shortest_distances_A": {"Al–Al": {"here": 2.53, "in_the_bulk": 2.86}, "Al–Ni": {"here": 2.3, "in_the_bulk": 2.48}, "Ni–Ni": {"here": 2.3, "in_the_bulk": 2.86}}, "roomiest_hole's_distance_to_its_atoms_A": {"here": 2.04, "in_the_bulk": 1.6}}}, "structure": {"repeat_in_the_plane_A": [[9.498, 0.0, 0.0], [-4.3173, 10.99, 0.0]], "lower_crystal": {"fills_the_heights_below_A": -0.338, "vectors_A": [[1.7269, 3.6633, 0.0], [-7.7711, 3.6633, 0.0], [-2.5904, -1.0176, 0.675]], "atoms_A": [["Ni", 4.749, 4.477, 0.675], ["Al", 2.59, 5.495, 0.0]]}, "atoms_between_A": [["Ni", -0.406, 9.146, -0.025], ["Al", 4.337, 9.15, -0.014], ["Al", 2.59, 5.495, 0.0], ["Ni", -2.159, 5.495, 0.0], ["Al", 0.844, 1.84, 0.014], ["Ni", 5.587, 1.844, 0.025], ["Ni", -2.986, 8.108, 0.644], ["Al", 1.746, 8.136, 0.653], ["Al", 7.761, 0.81, 0.674], ["Al", -0.011, 4.481, 0.689], ["Ni", 4.731, 4.476, 0.693], ["Ni", 3.03, 0.833, 0.695], ["Al", -0.834, 7.098, 1.334], ["Ni", 3.896, 7.113, 1.338], ["Ni", 2.149, 3.478, 1.345], ["Ni", -3.871, 10.789, 1.345], ["Al", 0.864, 10.78, 1.35], ["Al", 6.879, 3.473, 1.378], ["Al", -1.705, 9.768, 2.005], ["Al", 6.051, 6.086, 2.017], ["Ni", 1.309, 6.101, 2.027], ["Ni", 3.024, 9.758, 2.052], ["Ni", -0.485, 2.471, 2.082], ["Al", 4.31, 2.455, 2.106], ["Al", 5.237, 8.734, 2.633], ["Ni", 6.462, 1.425, 2.646], ["Ni", 0.482, 8.732, 2.674], ["Al", 1.724, 1.455, 2.683], ["Al", 3.437, 5.083, 2.719], ["Ni", -1.311, 5.041, 2.743], ["Ni", -2.095, 7.671, 3.323], ["Al", 8.613, 0.413, 3.356], ["Al", 2.601, 7.699, 3.367], ["Al", 0.856, 4.099, 3.373], ["Ni", 3.876, 0.413, 3.389], ["Ni", 5.584, 4.12, 3.409], ["Ni", -3.036, 10.456, 3.999], ["Ni", 4.741, 6.689, 4.014], ["Al", 0.027, 6.679, 4.073], ["Ni", 2.944, 3.098, 4.092], ["Al", 1.774, 10.497, 4.113], ["Al", 7.633, 2.92, 4.234], ["Ni", 3.986, 9.261, 4.578], ["Al", -0.828, 9.321, 4.612], ["Ni", 0.425, 2.084, 4.63], ["Ni", 5.156, 2.082, 4.693], ["Al", 6.89, 5.685, 4.759], ["Ni", 2.166, 5.675, 4.817], ["Al", 6.101, 8.299, 5.26], ["Ni", 1.336, 8.338, 5.338], ["Ni", -0.492, 4.619, 5.343], ["Al", 2.596, 1.152, 5.448], ["Al", 4.319, 4.62, 5.469], ["Ni", 4.617, 0.007, 5.968], ["Al", 9.307, 0.193, 6.009], ["Ni", -1.288, 7.309, 6.016], ["Al", 3.515, 7.312, 6.118], ["Al", 1.52, 3.595, 6.154], ["Ni", 6.37, 3.764, 6.169], ["Ni", 2.758, 10.173, 6.354], ["Ni", -2.222, 10.024, 6.361], ["Al", 6.554, 1.47, 6.521], ["Al", 0.905, 6.393, 6.858], ["Ni", 5.85, 6.471, 6.874], ["Ni", 4.07, 2.566, 7.031], ["Ni", -0.616, 2.522, 7.127], ["Ni", 4.937, 9.025, 7.157], ["Al", 0.022, 8.952, 7.282], ["Ni", 2.905, 5.029, 7.334], ["Al", -1.637, 4.955, 7.436], ["Al", 3.292, 0.397, 8.108], ["Ni", 0.9, 0.211, 8.128], ["Ni", 1.354, 10.948, 8.175], ["Al", 2.649, 8.908, 8.264], ["Al", 5.127, 4.635, 8.32], ["Ni", -2.232, 8.974, 8.374], ["Ni", -0.942, 6.952, 8.465], ["Ni", 0.508, 4.679, 8.487], ["Ni", 3.912, 6.916, 8.495], ["Al", 1.662, 2.532, 8.629], ["Al", 7.985, 0.516, 8.68], ["Ni", 6.427, 2.591, 8.679], ["Ni", 1.314, 7.273, 9.342], ["Al", 6.075, 7.235, 9.343], ["Ni", 4.82, 9.404, 9.481], ["Ni", -0.097, 9.511, 9.533], ["Al", -0.907, 3.087, 9.671], ["Al", 2.57, 5.215, 9.676], ["Ni", 3.841, 3.047, 9.707], ["Ni", 7.236, 5.137, 9.743], ["Al", 5.087, 0.974, 10.164], ["Ni", 0.334, 1.035, 10.279], ["Ni", 2.223, 9.976, 10.39], ["Al", -2.52, 10.023, 10.403], ["Al", 3.407, 7.798, 10.643], ["Al", -0.084, 5.737, 10.655], ["Ni", -1.435, 7.82, 10.69], ["Ni", 4.722, 5.664, 10.744], ["Ni", 1.221, 3.571, 10.913], ["Al", 5.95, 3.536, 10.931], ["Ni", 7.319, 1.497, 11.115], ["Al", 2.546, 1.531, 11.203], ["Al", 4.291, 10.404, 11.56], ["Al", 0.796, 8.334, 11.607], ["Ni", -0.492, 10.485, 11.713], ["Ni", 5.582, 8.28, 11.736], ["Ni", 2.063, 6.175, 11.895], ["Al", 6.836, 6.163, 11.921], ["Ni", -1.36, 4.054, 12.034], ["Al", 3.383, 4.057, 12.054], ["Ni", 4.692, 1.972, 12.367], ["Al", -0.07, 2.001, 12.376], ["Al", 1.719, 10.893, 12.62], ["Ni", -3.052, 10.914, 12.658], ["Ni", 2.964, 8.78, 12.83], ["Al", -1.78, 8.781, 12.877], ["Ni", -0.485, 6.672, 12.986], ["Al", 4.248, 6.642, 13.024], ["Al", 0.778, 4.555, 13.187], ["Ni", 5.52, 4.515, 13.187], ["Al", 6.857, 2.446, 13.427], ["Ni", 2.085, 2.487, 13.464], ["Ni", 8.178, 0.373, 13.765], ["Al", 3.398, 0.403, 13.825], ["Ni", 0.402, 9.278, 13.96], ["Al", 5.132, 9.249, 13.982], ["Al", 1.661, 7.152, 14.142], ["Ni", 6.399, 7.136, 14.162], ["Al", -1.802, 5.027, 14.321], ["Ni", 2.928, 5.022, 14.336], ["Ni", -0.51, 2.941, 14.568], ["Al", 4.247, 2.933, 14.603], ["Ni", 5.594, 0.85, 14.862], ["Al", 0.816, 0.851, 14.887], ["Al", 2.558, 9.728, 15.101], ["Ni", -2.213, 9.738, 15.119], ["Al", -0.917, 7.623, 15.274], ["Ni", 3.826, 7.604, 15.296], ["Ni", 0.348, 5.507, 15.436], ["Al", 5.101, 5.488, 15.471], ["Ni", 6.426, 3.391, 15.667], ["Al", 1.648, 3.405, 15.714]], "upper_crystal": {"fills_the_heights_above_A": 15.851, "vectors_A": [[-9.498, 0.0, 0.0], [4.3173, -10.99, 0.0], [-3.4538, -2.103, 0.225]], "atoms_A": [["Ni", 3.829, 3.883, 16.864], ["Al", 1.671, 3.409, 15.739]]}}, "run_times": ["search for the boundary's low forms, on the learned potentials NEP89, PET-MAD-XS and PET-MAD, 5 runs: 6,719 to 6,744 s each on 32 vCPUs (AMD EPYC, Intel Xeon).", "anneals by molecular dynamics, and relaxations with a learned potential, and not DFT (278 atoms): 389 s on one shared H100.", "r²SCAN relaxation of a form of the boundary, in our DFT code, 15 runs (278 atoms): 13 to 19 s each on one H100.", "r²SCAN relaxation of the guest in the perfect crystal, in our DFT code (144 atoms): 11 s on one H200.", "r²SCAN single point of the perfect supercell, in our DFT code, 2 runs (144 atoms): 7 to 46 s each on one H200.", "r²SCAN single point of the guest in the perfect crystal, in our DFT code (144 atoms): 65 s on one H200.", "PBEsol relaxation of the bulk, in our DFT code (2 atoms): 6 s on 16 vCPUs (AMD EPYC).", "PBEsol single point of the guest in the perfect crystal, in our DFT code (144 atoms): 34 s on one H200.", "PBEsol single point of the perfect supercell, in our DFT code (144 atoms): 32 s on one H200.", "RPBE relaxation of the bulk, in our DFT code (2 atoms): 6 s on 16 vCPUs (AMD EPYC).", "RPBE single point of the guest in the perfect crystal, in our DFT code (144 atoms): 36 s on one H200.", "RPBE single point of the perfect supercell, in our DFT code (144 atoms): 28 s on one H100.", "r²SCAN single point of the bicrystal with its guests, in our DFT code (278 atoms): 71 s on one H100.", "r²SCAN single points of the grains' perfect crystals, in our DFT code (2 atoms): 16 s on one H200.", "PBEsol single point of the bicrystal with its guests, in our DFT code (278 atoms): 33 s on one H100.", "PBEsol single points of the grains' perfect crystals, in our DFT code (2 atoms): 19 s on one H200.", "RPBE single point of the bicrystal with its guests, in our DFT code (278 atoms): 37 s on one H100.", "RPBE single points of the grains' perfect crystals, in our DFT code (2 atoms): 12 s on one H200.", "r²SCAN single point of the bicrystal, in our DFT code (278 atoms): 67 s on one H200.", "PBEsol single point of the bicrystal, in our DFT code (278 atoms): 30 s on one H200.", "RPBE single point of the bicrystal, in our DFT code (278 atoms): 32 s on one H200.", "r²SCAN transmission in our DFT code, 2 runs (408 atoms): 243 to 297 s each on one H100.", "PBEsol transmission in our DFT code, 2 runs (408 atoms): 174 to 189 s each on one H100.", "LAK transmission in our DFT code, 2 runs (408 atoms): 312 to 323 s each on one H100."]}